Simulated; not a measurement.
{"formula": "Y10NiAl3", "space_group": "P6_3/mmc", "property": "electric field gradients and quadrupole couplings", "method": {"name": "r²SCAN", "program": "our DFT code", "known_error": "In our tests on 74 crystals, none a known magnet or with a U, 83 quadrupole couplings lay typically 10% from the measured ones, but small ones can be far off, and in four salts with nearly degenerate d orbitals Fe's Mössbauer splittings were mostly 1.6 to 3 times too large."}, "notes": ["The gradients are for atoms at rest. Vzz is the tensor's principal value of largest size. A coupling is the size of eQVzz/h, for the isotope's tabulated quadrupole moment Q (Stone, IAEA, INDC(NDS)-0833, 2021). A site's number counts its element's sites in the structure's order.", "The gradient at Ni is less sure than the known error says. In our repeats of gradients over 0.3 × 10²¹ V/m² that passed our other checks, our DFT code's and VASP's sizes differed by over a quarter at 17 of 48 sites of Ni and 12 of 44 of Ir, against 4% of all others.", "The gradients are those of the magnetic state, whose order, uneven filling of the orbitals or slight distortion can give a site a gradient or an asymmetry that the structure's symmetry forbids. Where it makes a site's atoms differ, the largest is given. An NQR line leaves out the hyperfine field of that order, which would split it."], "caution": "Some of these results are doubtful; see the notes after them.", "structure": {"cell": {"a": 9.696, "c": 9.453}, "sites": [["Y", "2a", 0, 0, 0], ["Y", "6h", 0.5438, 0.0876, 0.25], ["Y", "12k", 0.2076, 0.4152, 0.0641], ["Ni", "2c", "1/3", "2/3", 0.25], ["Al", "6h", 0.883, 0.766, 0.25]], "relaxed_in": "r²SCAN", "starting_structure": "a calculated one from the Materials Cloud three-dimensional crystals database, as copied in the data set Massive Atomic Diversity"}, "values": {"sites": {"Y1": {"Vzz_1e21_V_per_m2": -3.71, "asymmetry": 0.0}, "Y2": {"Vzz_1e21_V_per_m2": 3.02, "asymmetry": 0.26}, "Y3": {"Vzz_1e21_V_per_m2": -5.33, "asymmetry": 0.45}, "Ni": {"Vzz_1e21_V_per_m2": 10.1, "asymmetry": 0.0, "isotope": "61Ni", "quadrupole_coupling_size_MHz": 39.7, "highest_NQR_line_MHz": 19.9}, "Al": {"Vzz_1e21_V_per_m2": -1.34, "asymmetry": 0.94, "Vzz_axis": "along c", "isotope": "27Al", "quadrupole_coupling_size_MHz": 4.75, "highest_NQR_line_MHz": 1.27}}}, "ground_state": {"method": "r²SCAN", "program": "our DFT code", "energy_above_hull_meV_per_atom": 4, "magnetic_order": "ferromagnetic", "kind_of_order_is_decided_in_this_method": false}, "notes_on_the_results": {"notes": ["By Löwdin's projections, Al's p orbital along the axis of Vzz holds 0.95 electrons, and the two across it 0.83 each on average. These counts move charge from anions to cations, so they compare only between sites with like neighbours, and to about 0.03 electron. In our tests an imbalance of under 0.2 electron followed the gradient poorly.", "At Y1, Y2, Y3 and Ni, a coarser mesh of k-points may change the gradient by up to a quarter, or by 0.04 × 10²¹ V/m² where it is small.", "Where the asymmetry is near 1, Vzz's sign and axis say little.", "The remaining notes are on the crystal's structure and ground state.", "The magnetic order is undecided, since the lowest states are too close to rank with confidence. DFT often gives a metal weak moments that the real one lacks, so this one's may not be real."]}, "run_times": {"this_property": ["Our DFT code, r²SCAN single point with electric field gradients, 2 runs (28 atoms, spin-polarised): 59 s (5×5×5 k-mesh) and 90 s (162 k-points) on 16 vCPUs (AMD EPYC).", "Our DFT code, r²SCAN single point (28 atoms, 6×6×6 k-mesh, spin-polarised): 1.9 min on 16 vCPUs (AMD EPYC).", "Together these used 71 vCPU-minutes."]}}